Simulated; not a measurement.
{"formula": "CaCd3Br8", "space_group": "R-3m", "property": "spin–orbit splittings at the band edges", "method": {"name": "r²SCAN with spin–orbit coupling", "program": "dft", "known_error": "In our tests on 11 semiconductors with no atom heavier than tellurium, r²SCAN's split-off energies were typically 5% under the measured ones (in Carrier and Wei, arXiv:cond-mat/0403409), while its gaps are usually too narrow, and its spin splittings have had only one test against measurement (Sakano et al., arXiv:1205.3005)."}, "notes": ["The bands, and so the gap, were made self-consistent with spin–orbit coupling, with no atom moved.", "The crystal has an inversion, which with time reversal keeps every level twofold, so no band's spins are split.", "The remaining notes are on the crystal's structure and ground state.", "The gap of a halide in r²SCAN+rVV10 is typically 25 to 35% too narrow, by our tests."], "structure": {"cell": {"a": 8.065, "c": 18.927}, "sites": [["Ca", "3a", 0, 0, 0], ["Cd", "9e", 0.5, 0, 0], ["Br", "6c", 0, 0, 0.2512], ["Br", "18h", 0.1617, 0.8383, 0.5832]], "relaxed_in": "r²SCAN+rVV10", "starting_structure": "a calculated one from the Alexandria database"}, "values": {"r²SCAN_gap_without_the_coupling_eV": 3.5, "r²SCAN_gap_with_the_coupling_eV": 3.38, "valence_top_at": "Γ", "conduction_bottom_at": "Γ", "valence_spin_splitting_meV": 0, "valence_spin_splitting_coefficient_α_eV_Å": 0, "conduction_spin_splitting_meV": 0, "conduction_spin_splitting_coefficient_α_eV_Å": 0}, "ground_state": {"method": "r²SCAN+rVV10", "program": "dft", "energy_above_hull_meV_per_atom": 9, "magnetic_order": "none"}, "notes_on_the_results": {"notes": ["Without the coupling, neither edge is a threefold level that lies clear of the other bands, so no split-off energy is given."]}, "run_times": {"this_property": ["r²SCAN single point, 2 runs (12 atoms): 13 s (3×3×3 k-mesh) and 14 s (5×5×5 k-mesh) on 4 vCPUs (Intel Xeon).", "r²SCAN single point with band energies, 2 runs (12 atoms, 3×3×3 k-mesh): 17 s (bands at 42 k-points) and 21 s (bands at 17 k-points) on 4 vCPUs (Intel Xeon).", "r²SCAN+SOC single point with band energies (12 atoms, 3×3×3 k-mesh, with a search for the band edges over many further k-points): 8 s on 16 vCPUs (AMD EPYC).", "Together these used 6.5 vCPU-minutes."]}}